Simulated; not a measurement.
{"formula": "La2GeTaN5", "space_group": "Cmc2_1", "property": "orbital make-up of the electronic states", "method": {"name": "r²SCAN, with Löwdin's projections of the states", "program": "our DFT code", "known_error": "In our tests on 61 crystals, our DFT code and VASP agreed within 0.05 eV on a centre and 1 point on a share nine times in ten, but another choice of orbitals often changes a share by 10 to 60% of itself, and typically moves a centre by 0.1 eV, or by 0.3 for an early metal's d and 0.7 for a metal's p."}, "notes": ["Our DFT code projects the states on free atoms' orbitals, made orthogonal by Löwdin's method, and our own script averages over energy, so counts and shares are approximate.", "A shell's centre is the mean energy of the middle 80% of its filled states, over all its element's atoms, and its marks are the means around their 10% and 90% points. Its count includes its share of the bonds, so a formally empty shell has one too.", "What a shell has below the lowest energy that is counted, as in the 2s bands of N, O and F, is left out, so its count can be short.", "Energies are from the valence-band top, and states are counted down to −12 eV, or −17 for Ge 4s. A shell may have gaps between its marks, so its centre is a mean and needn't be a level. Weight in a distant band can pull a mark far out, and the centre too.", "The shares of the highest filled and the lowest empty state are means over any states that are degenerate with them. Those within 0.3 eV can differ, since a flatter band nearby can outweigh that state.", "The rest of the states lies in shells that aren't named, such as most elements' outer s, or in no orbital, as between the atoms. Most metals' empty p shells aren't projected on, so their neighbours' counts and shares take in part of that weight.", "The d shell of La is wide enough to take in part of the neighbours' states, so its weight in the filled states can be too high.", "The f shell of La is empty in the free atom, so its count is mixed in from other states, and its weight in the filled states depends much on the projection.", "r²SCAN puts the empty f levels of La too low, so their share of the lowest empty states can be too high.", "These states are calculated without spin–orbit coupling, which would split Ta 5d."], "values": {"filled_shells": {"La 5d": {"electrons_per_atom": 1.3, "centre_eV": -2.43, "lower_mark_eV": -4.5, "upper_mark_eV": -0.8}, "La 4f": {"electrons_per_atom": 0.2, "centre_eV": -1.54, "lower_mark_eV": -3.6, "upper_mark_eV": -0.5}, "Ge 4s": {"electrons_per_atom": 0.9, "centre_eV": -9.4, "lower_mark_eV": -15.7, "upper_mark_eV": -4.9}, "Ge 4p": {"electrons_per_atom": 1.2, "centre_eV": -3.98, "lower_mark_eV": -6.1, "upper_mark_eV": -2.0}, "Ta 5d": {"electrons_per_atom": 2.6, "centre_eV": -3.18, "lower_mark_eV": -4.6, "upper_mark_eV": -1.5}, "N 2p": {"electrons_per_atom": 4.1, "centre_eV": -2.23, "lower_mark_eV": -4.6, "upper_mark_eV": -0.6}}, "shares_within_0.3_eV_of_the_valence_band_top_percent": {"N 2p": 87, "La 5d": 4, "La 4f": 3, "Ta 5d": 1, "Ge 4p": 1, "the rest": 4}, "shares_within_0.3_eV_of_the_conduction_band_bottom_percent": {"La 5d": 47, "Ta 5d": 25, "N 2p": 16, "La 4f": 6, "the rest": 6}, "shares_of_the_highest_filled_state_percent": {"N 2p": 91, "La 5d": 2, "Ta 5d": 1, "La 4f": 1, "Ge 4p": 1, "the rest": 4}, "shares_of_the_lowest_empty_state_percent": {"La 5d": 50, "Ta 5d": 25, "N 2p": 14, "La 4f": 5, "the rest": 6}}, "structure": {"cell": {"a": 3.255, "b": 14.723, "c": 10.397}, "sites": [["La", "4a", 0, 0.1121, 0], ["La", "4a", 0, 0.1264, 0.3805], ["Ge", "4a", 0, 0.4472, 0.2376], ["Ta", "4a", 0, 0.2171, 0.6685], ["N", "4a", 0, 0.0473, 0.6441], ["N", "4a", 0, 0.2876, 0.0399], ["N", "4a", 0, 0.3199, 0.2997], ["N", "4a", 0, 0.3443, 0.6858], ["N", "4a", 0, 0.499, 0.8962]], "relaxed_in": "r²SCAN", "starting_structure": "a calculated one from the Alexandria database"}, "ground_state": {"method": "r²SCAN", "program": "our DFT code", "energy_above_hull_meV_per_atom": 74, "magnetic_order": "none"}, "notes_on_the_results": {"notes": ["The remaining notes are on the crystal's structure and ground state.", "At its size, the gap in r²SCAN is typically 20 to 40% too narrow, by our tests, and can be under half the real one."]}, "run_times": {"this_property": ["Our DFT code, r²SCAN single point with density of states (18 atoms, 243 k-points, 1,734-point k-mesh for the density of states): 1.8 min on 16 vCPUs (AMD EPYC)."]}}